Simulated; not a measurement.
{"formula": "Y3Cu4Si4", "space_group": "Immm", "property": "relaxed structure and formation energy", "method": {"name": "r²SCAN", "program": "dft", "known_error": "On alloys and other crystals with few anions or none in our tests, it missed measured formation enthalpies by 0.05 eV per atom and volumes by 1.5% on average. Its competing phases and elements may have used any of our builds. Put on one zero, their energies agreed within 0.13 meV per atom in nine of ten, but about one magnetic run in fifty ended in another state."}, "notes": ["A learned potential took the relaxation's first steps, and DFT finished it. No distortion of lower symmetry was looked for, except any that an order of spins or orbitals brings, so the crystal may be unstable against one.", "The hull is built from a list of measured and predicted phases of these elements, in the same method. Most of those were relaxed by a learned potential and then loosely by DFT, which in a few left the potential's cell as it was.", "In our tests the cohesive energies of 22 transition metals missed by 0.4 eV per atom on average, and a compound carries its elements' errors in proportion.", "The states at the Fermi level are averaged over about 0.1 eV.", "A label such as Y1 counts that element's sites, in the structure's order.", "A crystal with this formula and space group has been made, but this one began from another, predicted structure, and needn't have the same arrangement of atoms.", "The formation energy is relative to hcp Y (ferromagnetic in r²SCAN, unlike the real metal; the moments lower that metal by about 40 meV per Y atom), fcc Cu and diamond Si."], "structure": {"cell": {"a": 4.014, "b": 4, "c": 23.655}, "sites": [["Y", "2a", 0, 0, 0], ["Y", "4j", 0.5, 0, 0.1494], ["Cu", "4i", 0, 0, 0.2503], ["Cu", "4j", 0.5, 0, 0.4037], ["Si", "4i", 0, 0, 0.4498], ["Si", "4j", 0.5, 0, 0.3063]], "relaxed_in": "r²SCAN", "before_relaxation": {"source": "a guess, made by putting other elements into a known structure and scaling its cell", "space_group": "Immm", "cell": {"a": 4.064, "b": 4.124, "c": 23.143}, "sites": [["Y", "2a", 0, 0, 0], ["Y", "4j", 0.5, 0, 0.1519], ["Cu", "4i", 0, 0, 0.2494], ["Cu", "4j", 0.5, 0, 0.4026], ["Si", "4i", 0, 0, 0.4493], ["Si", "4j", 0.5, 0, 0.3028]]}}, "values": {"formation_energy_eV_per_atom": -0.689, "energy_above_hull_meV_per_atom": 0, "cohesive_energy_eV_per_atom": 4.93, "band_gap_eV": 0.0, "states_at_fermi_level_per_eV_per_atom": 0.42, "unenhanced_sommerfeld_coefficient_mJ_per_K2_per_mol_of_atoms": 0.99, "density_g_per_cm3": 5.54, "volume_Å3_per_atom": 17.26, "magnetic_order": "none", "dimensions_of_bonding": 3, "is_polar": false, "nearest_neighbours_Å": {"Cu–Si": 2.28, "Y–Si": 3.02, "Y–Cu": 3.03}, "neighbours": {"Y1": "4 Cu at 3.03 Å and 8 Si at 3.07 Å", "Y2": "6 Si (4 at 3.02 and 2 at 3.08 Å) and 8 Cu (6 at 3.10 and 2 at 3.12 Å)", "Cu1": "4 Si at 2.41 Å, 4 Cu at 2.83 Å and 4 Y (2 at 3.10 and 2 at 3.12 Å)", "Cu2": "3 Si (2 at 2.28 and 1 at 2.30 Å) and 6 Y (2 at 3.03 and 4 at 3.10 Å)", "Si1": "2 Cu at 2.28 Å, 1 Si at 2.38 Å and 6 Y (4 at 3.07 and 2 at 3.08 Å)", "Si2": "5 Cu (1 at 2.30 and 4 at 2.41 Å) and 4 Y at 3.02 Å"}, "shortest_distances_of_other_pairs_Å": {"Y–Y": 4.0}, "lowest_mixture_of_other_formulas": [{"formula": "YCuSi", "space_group": "P6_3/mmc", "share_of_atoms": 0.545, "formation_energy_eV_per_atom": -0.736, "structure_is_from": "the Materials Project"}, {"formula": "YCu2Si2", "space_group": "I4/mmm", "share_of_atoms": 0.455, "formation_energy_eV_per_atom": -0.632, "structure_is_from": "the Materials Project"}], "energy_above_that_mixture_meV_per_atom": -1}, "notes_on_the_results": {"notes": ["Another structure of this formula, one from the Materials Project in space group Immm too but with its atoms arranged differently, lies 14 meV per atom above the crystal.", "No lower state came from starting with parallel or opposed spins."]}, "run_times": {"relaxation_and_ground_state": ["The learned potential PET-MAD, first guess at the structure, which DFT may not use (11 atoms): 11 s on 4 vCPUs (AMD EPYC).", "r²SCAN single point, 6 runs (11 atoms): from 10 s (200 k-points, light settings) to 21 s (200 k-points, spin-polarised, light settings) on 4 vCPUs, summing to 1.7 min.", "r²SCAN single point, 5 runs: from 7 s (11 atoms, 560 k-points) to 42 s (22 atoms, 100 k-points, spin-polarised, light settings) on 16 vCPUs, summing to 1.7 min.", "r²SCAN relaxation, 2 runs (11 atoms): 10 s (200 k-points, 5 steps) and 11 s (560 k-points, 4 steps) on 16 vCPUs (AMD EPYC).", "r²SCAN single point with band energies (11 atoms, 240 k-points, bands at 206 k-points): 13 s on 16 vCPUs (AMD EPYC).", "Together these used 44 vCPU-minutes."]}}